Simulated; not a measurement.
{"formula": "RbNp2F8", "space_group": "C2/m", "property": "relaxed structure and formation energy", "method": {"name": "r²SCAN+U (U = 1 eV on Np)", "program": "dft", "known_error": "On 18 oxides and halides of Np and Pu in our tests, each left out of the fit of its elements' energies, it missed measured formation enthalpies by 0.04 eV per atom on average, but, partly against estimated enthalpies, it put some halides 0.05 to 0.27 too low."}, "notes": ["A learned potential took the relaxation's first steps, and DFT finished it. No distortion of lower symmetry was looked for, except any that an order of spins or orbitals brings, so the crystal may be unstable against one.", "The values with spin–orbit coupling rest on a further run, with no atom moved and the spins started along c. All the others leave it out.", "The hull is built from a list of measured and predicted phases of these elements, in the same method. Most of those were relaxed by a learned potential and then loosely by DFT, which in a few left the potential's cell as it was.", "The energies of the metals with a U, and of O₂, F₂ and Cl₂, each have a shift that is fitted to measured formation enthalpies.", "In our tests on halides, partly against estimated enthalpies, the method favoured trivalent Np too much, by up to 0.25 eV per atom, which bears on the energy above the hull.", "A label such as F1 counts that element's sites, in the structure's order.", "The formation energy is relative to bcc Rb, Np's fitted energy and F₂'s fitted energy.", "Our list of phases has no other structure of this formula, so none was compared.", "The moments on neptunium are the spins alone, without the orbital moment, which opposes the spin and is usually as large or larger. The real moments on neptunium, and their order, may be quite different, or they may vanish.", "Neptunium has no stable isotope, so this crystal is radioactive.", "Its gap is called direct or indirect in the zone of the magnetic cell, which is twice as large as the crystal's primitive cell and folds its bands.", "The formation energy isn't corrected for spin–orbit coupling.", "In our tests on NpO₂ and PuO₂, the gap in r²SCAN+U was 0.9 to 1.4 eV too narrow (against the measured gaps in McCleskey et al., J. Appl. Phys. 113, 013515, 2013).", "r²SCAN+U can choose the wrong magnetic order, or give one to a crystal that really has none."], "caution": "Some of these results are doubtful; see the notes after them.", "values": {"formation_energy_eV_per_atom": -3.907, "energy_above_hull_meV_per_atom": 10, "band_gap_eV": 0.05, "gap_is_direct": true, "least_direct_gap_eV": 0.05, "density_g_per_cm3": 6.78, "volume_Å3_per_atom": 15.83, "magnetic_order": "antiferromagnetic", "kind_of_order_is_decided_in_this_method": false, "net_moment_μB_per_formula_unit": 0.0, "band_gap_with_spin_orbit_eV": 0.0, "dimensions_of_bonding": 3, "is_polar": false, "nearest_neighbours_Å": {"Np–F": 2.32, "Rb–F": 2.89}, "neighbours": {"Rb": "12 F at 2.89 to 3.13 Å [RbF₁₂ cuboctahedron]", "Np": "8 F (2 at 2.32, 4 at 2.33 and 2 at 2.38 Å)", "F1": "2 Np at 2.33 Å (147° apart) and 1 Rb at 2.90 Å", "F2": "2 Np at 2.33 Å (113° apart) and 1 Rb at 2.89 Å", "F3": "2 Np at 2.32 and 2.38 Å (114° apart) and 2 Rb at 3.00 and 3.13 Å"}, "shortest_distances_of_other_pairs_Å": {"Np–Np": 3.88}, "lowest_mixture_of_other_formulas": [{"formula": "NpF3", "space_group": "P6_3cm", "share_of_atoms": 0.364, "formation_energy_eV_per_atom": -4.209, "structure_is_by_analogy": true}, {"formula": "Rb2NpF6", "space_group": "P-62m", "share_of_atoms": 0.327, "formation_energy_eV_per_atom": -3.612, "structure_is_by_analogy": true}, {"formula": "RbNp3F13", "space_group": "Pmc2_1", "share_of_atoms": 0.309, "formation_energy_eV_per_atom": -3.896, "structure_is_by_analogy": true}], "energy_above_that_mixture_meV_per_atom": 10}, "structure": {"cell": {"a": 7.193, "b": 11.012, "c": 4.457, "beta": 99.35}, "sites": [["Rb", "2a", 0, 0, 0], ["Np", "4h", 0, 0.3236, 0.5], ["F", "4g", 0, 0.2632, 0], ["F", "4i", 0.3991, 0, 0.2338], ["F", "8j", 0.1908, 0.146, 0.5704]], "relaxed_in": "r²SCAN+U (U = 1 eV on Np)", "before_relaxation": {"source": "a calculated one from the Alexandria database", "space_group": "C2/m", "cell": {"a": 7.23, "b": 11.167, "c": 4.507, "beta": 98.43}, "sites": [["Rb", "2a", 0, 0, 0], ["Np", "4h", 0, 0.3245, 0.5], ["F", "4g", 0, 0.2734, 0], ["F", "4i", 0.4007, 0, 0.2415], ["F", "8j", 0.189, 0.1481, 0.5645]]}}, "notes_on_the_results": {"notes": ["Through its 8 F, Np shares edges with 3 Np, and corners with 2 Np. That count leaves out Rb.", "The relaxed crystal is itself among the listed phases, one from Alexandria.", "The magnetic order is undecided, since the lowest states are too close to rank with confidence.", "An order of the f orbitals strains the crystal by up to 0.9% and shifts atoms by up to 0.07 Å, which is averaged out in the structure that is given. Before that averaging, Np has 8 F at 2.30 to 2.39 Å.", "Occupations of the f shells' natural orbitals, out of 1 for each spin, with U = 1 eV on Np: Np, majority 1.00 × 2, 0.99, 0.53, 0.06, 0.04, 0.03 and minority 0.06, 0.03 × 3, 0.02 × 3. These 5f orbitals are found without spin–orbit coupling, which would mix them, so the real states are combinations of them.", "The electrons with a U may settle in several states, and this is the lowest that a search found in this cell. The orbitals with a U have less symmetry than the starting structure, and the atoms were free to follow.", "With spin–orbit coupling any gap is at most 0.04 eV."]}, "run_times": {"relaxation_and_ground_state": ["The learned potential PET-OMat, first guess at the structure, which DFT may not use (11 atoms): 9 s on 4 vCPUs (Intel Xeon).", "r²SCAN+U single point, 6 runs (spin-polarised): from 32 s to 2.7 min (both of those: 22 atoms, 18 k-points, light settings) on 4 vCPUs (Intel Xeon), summing to 9.3 min.", "r²SCAN+U single point, 21 runs (spin-polarised, light settings): from 12 s (11 atoms, 120 k-points) to 9.5 min (22 atoms, 64 k-points) on 16 vCPUs, summing to 33 min.", "r²SCAN+U single point (22 atoms, 280 k-points, spin-polarised): 19 min on 32 vCPUs (Intel Xeon).", "r²SCAN+U search for the lowest filling of the orbitals, 3 runs (spin-polarised, light settings): from 2.0 min (11 atoms, 18 k-points) to 3.5 min (11 atoms, 16 k-points) on 4 vCPUs (Intel Xeon), summing to 8.3 min.", "r²SCAN+U relaxation, 6 runs (spin-polarised): from 2.7 min (11 atoms, 560 k-points, 2 steps) to 22 min (22 atoms, 120 k-points, 11 steps) on 16 vCPUs, summing to 56 min.", "r²SCAN+U relaxation, 2 runs (22 atoms, spin-polarised): 45 min (280 k-points, 2 steps) and 69 min (112 k-points, 14 steps) on 32 vCPUs (Intel Xeon).", "r²SCAN+U single point, with its SCF unconverged (22 atoms, 60 k-points, spin-polarised, light settings): 2.3 min on 16 vCPUs (Intel Xeon).", "r²SCAN+U relaxation, with its SCF unconverged, 2 runs (22 atoms, spin-polarised): 6.3 min (112 k-points) and 7.5 min (280 k-points) on 16 vCPUs.", "r²SCAN+U single point with band energies, 3 runs (22 atoms, spin-polarised): from 50 s (80 k-points, bands at 13 k-points) to 2.9 min (280 k-points, bands at 85 k-points) on 16 vCPUs, summing to 5.8 min.", "r²SCAN+U+SOC single point with band energies (22 atoms, 80 k-points, bands at 13 k-points): 25 min on 16 vCPUs (Intel Xeon).", "Together these used 108 vCPU-hours."]}}